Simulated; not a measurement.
{"formula": "Sc8CoCu2", "space_group": "C2/m", "property": "surface energy and work function", "of": {"face": "(1 0 0)", "termination": "Sc, with Cu at 0.20 Å beneath it as cut"}, "method": {"name": "r²SCAN on a slab", "program": "dft", "known_error": "In our r²SCAN tests on four faces of Fe and Ni, work functions were 0.25 to 1.0 eV too low, and Fe's mean surface energy matched measurement; other magnets' are untested."}, "notes": ["The slab was started in the crystal's magnetic order, and no other was tried at the face.", "The surface stress is rough: in our test on one face of a metal, it went from 0.8 to 1.9 N/m with the mesh and the thickness.", "The moments are sizes, for each element's outermost atoms, however deep those lie. Each is within a sphere whose radius is about 0.4 of its atom's shortest bond, so a change in that bond at the face changes the value by that alone.", "The cut breaks 27.2 Sc–Sc (3.18 to 3.48 Å) and 20.4 Sc–Cu (2.57 to 3.07 Å) bonds per nm², for the two new faces together.", "The slab is bare and stoichiometric. A learned potential (PET-OMat) chose its cut and starting positions, from which r²SCAN relaxed it. A reconstruction may have been missed, and no other thickness was tried.", "The remaining notes are on the crystal's structure and ground state.", "r²SCAN puts the magnetic metals Cr, Fe and Co too low in energy beside many of their compounds, so one that has been made can seem unstable, most of all where that element is among its competing phases.", "r²SCAN can give a metal moments that are too large, or that the real one lacks, and can choose the wrong order."], "values": {"surface_energy_J_per_m2": 1.49, "work_function_eV": 3.29, "tensile_surface_stress_averaged_over_directions_N_per_m": -0.5, "outer_atoms_move_out_from_slab_middle_A": {"Sc": 0.01}, "moment_within_spheres_of_topmost_atoms_μB": {"Co": 0.56}, "their_moment_within_spheres_in_the_crystal_μB": {"Co": 1.14}}, "structure": {"cell": {"a": 15.764, "b": 4.738, "c": 6.216, "beta": 108.69}, "sites": [["Sc", "4i", 0.0935, 0, 0.442], ["Sc", "4i", 0.1663, 0, 0.9716], ["Sc", "4i", 0.3041, 0, 0.6929], ["Sc", "4i", 0.47, 0, 0.2084], ["Co", "2a", 0, 0, 0], ["Cu", "4i", 0.3173, 0, 0.2922]], "relaxed_in": "r²SCAN", "starting_structure": "a calculated one from the Alexandria database", "slab": {"atoms": 22, "thickness_A": 14.9, "surface_cell": {"a": 4.74, "b": 6.22, "gamma": 90.0}}}, "ground_state": {"method": "r²SCAN", "program": "dft", "energy_above_hull_meV_per_atom": 2, "magnetic_order": "ferromagnetic"}, "notes_on_the_results": {"notes": ["Relaxing forms new Sc–Cu bonds of 2.82 Å in place of severed ones."]}, "run_times": {"this_property": ["The learned potential PET-OMat, first guess at the structure, which DFT may not use (11 atoms): 8 s on 4 vCPUs (Intel Xeon).", "The learned potential PET-OMat, screening and relaxations of candidate slabs, 4 runs (at most 96 atoms): from 24 s (1 face) to 6.7 min (15 faces) on 16 vCPUs, summing to 8.7 min.", "r²SCAN relaxation in a fixed cell, 5 runs (spin-polarised, cell with vacuum, 5 steps): from 2.9 min (55 atoms, 18 k-points) to 5.2 min (22 atoms, 64 k-points) on 16 vCPUs, summing to 18 min.", "r²SCAN single point (55 atoms, 36 k-points, spin-polarised, cell with vacuum): 14 s on one H100 GPU.", "r²SCAN single point, 5 runs (spin-polarised): from 2.6 min (22 atoms, 84 k-points, cell with vacuum) to 6.2 min (11 atoms, 1,008 k-points) on 16 vCPUs, summing to 19 min.", "Together these used 12 vCPU-hours and 14 s of an H100.", "These runs were for 3 cuts of its faces together."]}}